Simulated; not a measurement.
{"formula": "MgIn2S4", "space_group": "Fd-3m", "property": "orbital make-up of the electronic states", "method": {"name": "r²SCAN, with Löwdin's projections of the states", "program": "our DFT code", "known_error": "In our tests on 61 crystals, our DFT code and VASP agreed within 0.05 eV on a centre and 1 point on a share nine times in ten, but another choice of orbitals often changes a share by 10 to 60% of itself, and typically moves a centre by 0.1 eV, or by 0.3 for an early metal's d and 0.7 for a metal's p."}, "notes": ["Our DFT code projects the states on free atoms' orbitals, made orthogonal by Löwdin's method, and our own script averages over energy, so counts and shares are approximate.", "A shell's centre is the mean energy of the middle 80% of its filled states, over all its element's atoms, and its marks are the means around their 10% and 90% points. Its count includes its share of the bonds, so a formally empty shell has one too.", "Energies are from the valence-band top, and states are counted down to −17 eV. A shell may have gaps between its marks, so its centre is a mean and needn't be a level. Weight in a distant band can pull a mark far out, and the centre too.", "The shares of the highest filled and the lowest empty state are means over any states that are degenerate with them. Those within 0.3 eV can differ, since a flatter band nearby can outweigh that state.", "The rest of the states lies in shells that aren't named, such as most elements' outer s, or in no orbital, as between the atoms. Most metals' empty p shells aren't projected on, so their neighbours' counts and shares take in part of that weight.", "These states are calculated without spin–orbit coupling, which would split In 5p.", "The remaining notes are on the crystal's structure and ground state.", "The gap in r²SCAN is typically 20 to 30% too narrow, by our tests."], "caution": "The crystal's structure or ground state is in some doubt; see the notes after the results.", "values": {"filled_shells": {"In 5s": {"electrons_per_atom": 0.9, "centre_eV": -5.63, "lower_mark_eV": -12.4, "upper_mark_eV": -3.5}, "In 5p": {"electrons_per_atom": 1.5, "centre_eV": null, "lower_mark_eV": null, "upper_mark_eV": -1.3}, "S 3p": {"electrons_per_atom": 4.9, "centre_eV": -1.85, "lower_mark_eV": -4.5, "upper_mark_eV": -0.3}}, "shares_within_0.3_eV_of_the_valence_band_top_percent": {"S 3p": 97, "In 5p": 1, "the rest": 2}, "shares_within_0.3_eV_of_the_conduction_band_bottom_percent": {"In 5s": 44, "S 3p": 33, "In 5p": 1, "the rest": 22}, "shares_of_the_highest_filled_state_percent": {"S 3p": 98, "the rest": 2}, "shares_of_the_lowest_empty_state_percent": {"In 5s": 45, "S 3p": 33, "the rest": 22}}, "structure": {"origin_choice": 2, "cell": {"a": 10.802}, "sites": [["Mg", "8a", 0.125, 0.125, 0.125], ["In", "16d", 0.5, 0.5, 0.5], ["S", "32e", 0.2571, 0.2571, 0.2571]], "relaxed_in": "r²SCAN", "starting_structure": "a calculated one from the Materials Project"}, "ground_state": {"method": "r²SCAN", "program": "our DFT code", "energy_above_hull_meV_per_atom": 0, "magnetic_order": "none"}, "notes_on_the_results": {"notes": ["Part of In 5p lies far down, among the s bands, which pull its lower mark down to −12.3 eV, and can pull its centre too, which comes out at −5.77 eV, so neither is given as a value.", "The remaining notes are on the crystal's structure and ground state.", "Only estimates put some other structures of this formula higher, so one may still be lower. They rest partly on a stored DFT result in our DFT code's r²SCAN+rVV10, shifted by a fit to the scale of our DFT code's r²SCAN, and partly on a structure that a learned potential relaxed, and DFT didn't."]}, "run_times": {"this_property": ["Our DFT code, r²SCAN single point with density of states (14 atoms, 4×4×4 k-mesh, 9×9×9 k-mesh for the density of states): 6 s on 16 vCPUs (AMD EPYC)."]}}